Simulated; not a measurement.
{"formula": "CsLiRhF6", "space_group": "P312", "property": "Bader charges", "method": {"name": "r²SCAN, with Bader's analysis of the density", "program": "our DFT code", "known_error": "In our tests on over 100 crystals, our DFT code's and VASP's mean charges of an element differed by 0.01 e in the median, and by about 0.3 e at most, in perchlorates, where our DFT code's match a calculation with all the electrons."}, "notes": ["Sites are numbered by element in the order of the structure's list, and are given only where an element's atoms differ by 0.05 e or more.", "A range is over the atoms of one site, which the magnetic order or its distortion makes unlike.", "A Bader charge is not an oxidation state: in a salt it's usually smaller, and in an alloy it also counts how the atoms share the space.", "Our own script averages the atoms' charges, and gives any maximum of the density on a bond between two like atoms of a non-metal or metalloid to those atoms.", "The remaining notes are on the crystal's structure and ground state.", "r²SCAN can choose the wrong magnetic order, or give one to a crystal that really has none."], "caution": "The crystal's structure or ground state is in some doubt; see the notes after the results.", "structure": {"cell": {"a": 5.243, "c": 6.625}, "sites": [["Cs", "1a", 0, 0, 0], ["Li", "1d", "1/3", "2/3", 0.5], ["Rh", "1f", "2/3", "1/3", 0.5], ["F", "6l", 0.3777, 0.0184, 0.6633]], "relaxed_in": "r²SCAN", "starting_structure": "a calculated one from the Alexandria database"}, "values": {"mean_charges_e": {"Cs": 0.96, "Li": 0.92, "Rh": 2.01, "F": -0.65}, "charges_of_unlike_sites_e": {"F": {"from": -0.68, "to": -0.63}}, "mean_basin_volumes_Å3": {"Cs": 36.6, "Li": 3.0, "Rh": 10.6, "F": 15.7}}, "ground_state": {"method": "r²SCAN", "program": "our DFT code", "energy_above_hull_meV_per_atom": 31, "magnetic_order": "ferromagnetic", "kind_of_order_is_decided_in_this_method": false}, "notes_on_the_results": {"notes": ["The basins leave out 8% of the cell, where the density is under 0.001 electrons per bohr³.", "The remaining notes are on the crystal's structure and ground state.", "The magnetic order is undecided, since the lowest states are too close to rank with confidence.", "A distortion to a lower symmetry strains the crystal by up to 1.8% and shifts atoms by up to 0.06 Å, which is averaged out in the structure that is given.", "Without a U, the gap in r²SCAN of a compound with moments on an open d shell can be several times too narrow.", "The ground state leaves out spin–orbit coupling, which is strong on Rh, and can change or remove the moments, and with them the order and any gap."]}, "run_times": {"this_property": ["Our DFT code, r²SCAN single point with Bader charges (9 atoms, 240 k-points, spin-polarised): 26 s on 16 vCPUs (Intel Xeon)."]}}